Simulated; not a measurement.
{"what": "The least recoil energy that knocks Cl off a surface, as in sputtering and in the ion step of plasma atomic layer etching", "surface": "Si(110), with one H on each top Si atom, then modified (added HCl: 6 in the cell, or 4.8 per nm²)", "kick": "It's given to the Cl atom, along the outward normal.", "series": "Other records change the material, its ending, the modifier, its coverage, the kicked atoms or the angle.", "method": "Born–Oppenheimer molecular dynamics in plane-wave PAW DFT, with r²SCAN in VASP, a cutoff of 400 eV and no dipole correction. It has a shifted 2×2 mesh, Gaussian smearing of 0.08 eV, whose free energy it follows, and the PAW files Cl, H and Si.", "search": "The kicked atoms are given one common velocity, and the rest start still, at 0 K. Velocity Verlet moves them on VASP's forces, with no thermostat and a time step that keeps each move under about 0.1 Å. As bonds stretch, the electrons are solved again from spin-polarised starts, and a lower state is taken. A trial near the threshold then goes back to about where that state became the lower. The energy that it still gains is added to the outward motion of the kicked atoms and their ligands. A trial ends once the leading atom has turned back, or has come clear, with whatever it carries, by 2.5 Å more than the covalent radii's sum and at least 4 Å, or by 0.8 Å less once it's over the whole slab and pulled by under 0.2 eV/Å. One that does neither in 1.6 ps or 700 steps, or that nears the slab's next image, counts as not leaving. One that is clear counts as leaving if it has energy to spare. That is its kinetic energy along the normal, less the binding that remains and the numerical drift of the total energy, of which a hot molecule, or one with atoms that weren't kicked, is charged only its rise's share. The binding comes from the slab and the fragment calculated apart, each neutral and as it stands. Kicks are tried until one that takes it off and one that doesn't lie within 6%. That assumes that a stronger kick never does less, which can fail where the atom runs into others or can take them with it. Where that seemed likely, a weaker kick was tried too.", "limits": "This is one site and one direction, and counts only the first flight. What leaves is taken to be neutral, and the electrons stay in their lowest state that was found. Their total spin is free to change, which a real flight may be too quick for, and would then cost more. There are no vibrations, which would spread the threshold, and no spin–orbit coupling, which would lower it for a heavy open-shell atom. It isn't the ion energy at which sputtering begins, since an ion passes on only part of its energy, and that has to be turned outwards.", "check_against_measurements": "Three thresholds in r²SCAN were checked against electron-beam damage. A threshold's largest part is the energy to free an atom, which was checked by 24 elements' cohesive energies, without zero-point or spin–orbit terms. In r²SCAN those are a mean of 0.36 eV (6%) off, and the differences between elements 0.51 eV (25%), of which 94% have the right sign. The three thresholds meet the marks that were set beforehand, but those differences miss theirs, of 20%, so a comparison between elemental solids is rough. Its bonds to other elements weren't checked.", "slab": "Cl₆H₃₀Si₆₀, over 125 Å². The slab was cut from the bulk crystal, with 5 atomic layers and an H-capped back. The lowest layer and its H are held. The modified layer is the lowest, in r²SCAN+rVV10 in our DFT code, of those that learned potentials proposed after 14,378 trial structures. A plasma leaves a layer that is less ordered, and often thicker. Its lattice is r²SCAN+rVV10's, from our DFT code. Its free atoms were relaxed in r²SCAN in VASP, to a largest force of 0.04 eV/Å.", "threshold_in_r²SCAN": {"eV": 4.64, "between_eV": [4.518, 4.766], "found": "as the middle of those two kicks, to within 2.7%", "the_Cl_leaves_just_above_it_as": "Cl(SiH₂)"}, "the_kicked_atoms": {"about": "In r²SCAN, before the kick. Bonds are judged by distance, up to 1.25 times the covalent radii's sum, but none is counted between a compound's cations, and only one for an H on a non-metal. Bader's charges scatter by about 0.1 e between like atoms, and divide a bond between the host's own atoms unreliably.", "kicked_mass_Da": 35.5, "depth_of_the_Cl_under_the_highest_atom_Å": 0.0, "bonds_to_the_rest_Å": {"Cl–Si": [2.06]}, "Bader_charges_e": {"the_kicked_Cl": -0.75, "mean_of_the_atoms_that_hold_it": {"Si": 1.98}}, "the_slab's_gap_on_these_k_points_eV": 2.21}, "frozen_removal_energy": {"about": "The energy to take the kicked atoms far away with every atom frozen, theirs and the slab's, as single points on the r²SCAN structure. The slab and the free atoms are each neutral, and each the lowest that a few starting spins led to. The other methods start from r²SCAN's electronic states, and only rVV10 has long-range dispersion. Nothing relaxes, so it's more than a desorption energy.", "eV": {"r²SCAN": 4.49, "r²SCAN+rVV10": 4.58, "PBEsol": 4.76, "RPBE": 4.22, "HSE06": 4.48}, "the_methods": "agree that it costs energy", "spread_eV": 0.54, "spread_%_of_r²SCAN's": 12.1, "moments_in_r²SCAN_μB": {"free Cl": 1, "the slab that is left": 1.0}}, "trials_in_r²SCAN": [{"kick_eV": 4.059, "outcome": "the Cl turned back", "after_fs": 141, "steps_calculated": 65, "highest_rise_Å": 2.48, "drift_of_the_total_energy_%_of_the_kick": 2.0}, {"kick_eV": 4.518, "outcome": "the Cl turned back", "after_fs": 157, "steps_calculated": 73, "highest_rise_Å": 2.74, "gained_by_changes_of_spin_state_eV": 0.04, "drift_of_the_total_energy_%_of_the_kick": 2.3}, {"kick_eV": 4.766, "outcome": "Cl(SiH₂) leaves", "after_fs": 225, "steps_calculated": 110, "highest_rise_Å": 3.25, "kinetic_energy_along_the_normal_eV": 0.09, "binding_that_remains_eV": 0.04, "spare_eV": 0.02, "gained_by_changes_of_spin_state_eV": 0.03, "drift_of_the_total_energy_%_of_the_kick": 2.3}, {"kick_eV": 5.028, "outcome": "Cl(SiH₂) leaves", "after_fs": 215, "steps_calculated": 109, "highest_rise_Å": 3.76, "kinetic_energy_along_the_normal_eV": 0.32, "binding_that_remains_eV": 0.03, "spare_eV": 0.25, "gained_by_changes_of_spin_state_eV": 0.01, "drift_of_the_total_energy_%_of_the_kick": 1.7}, {"kick_eV": 5.596, "outcome": "Cl(SiH₂) leaves", "after_fs": 224, "steps_calculated": 111, "highest_rise_Å": 4.22, "kinetic_energy_along_the_normal_eV": 0.5, "binding_that_remains_eV": 0.02, "spare_eV": 0.45, "gained_by_changes_of_spin_state_eV": 0.01, "drift_of_the_total_energy_%_of_the_kick": 1.6}, {"kick_eV": 6.583, "outcome": "Cl comes clear, but would fall back", "after_fs": 147, "steps_calculated": 73, "highest_rise_Å": 3.86, "kinetic_energy_along_the_normal_eV": 0.14, "binding_that_remains_eV": 0.36, "spare_eV": -0.25, "gained_by_changes_of_spin_state_eV": 0.04, "drift_of_the_total_energy_%_of_the_kick": 0.5}, {"kick_eV": 6.945, "outcome": "Cl leaves", "after_fs": 104, "steps_calculated": 62, "highest_rise_Å": 3.82, "kinetic_energy_along_the_normal_eV": 0.97, "binding_that_remains_eV": 0.3, "spare_eV": 0.63, "gained_by_changes_of_spin_state_eV": 0.03, "drift_of_the_total_energy_%_of_the_kick": 0.5}], "the_slowest_flight_that_left": {"about": "In r²SCAN, after the kick of 4.766 eV. The rise, the kinetic energy and the pull are along the normal, for the centre of mass of the kicked atoms with any ligands that hung on them, less any that have broken away. Their moment is that within the PAW spheres, which hold only part of it.", "columns": ["fs", "rise_Å", "kinetic_energy_eV", "the_cell's_potential_energy_eV", "pull_back_eV_per_Å", "moment_μB"], "rows": [[10.27, 0.51, 4.09, 0.63, 2.21, 0.0], [22.5, 1.04, 2.78, 1.57, 2.6, 0.0], [37.9, 1.55, 1.45, 2.28, 2.57, 0.0], [62.1, 2.02, 0.2, 2.69, 2.79, 0.0], [106.1, 2.52, 0.95, 3.43, 1.69, 0.03], [178.22, 3.02, 0.5, 3.3, 0.91, 0.06]], "hardest_pull_eV_per_Å": 2.81, "at_a_rise_of_Å": 2.0, "as_Cl(SiH₂)_comes_clear": {"angle_from_the_normal_deg": 56, "kinetic_energy_of_its_sideways_motion_eV": 0.21, "kinetic_energy_of_its_rotation_and_vibration_eV": 0.78, "kinetic_energy_of_the_slab_eV": 0.57, "largest_move_of_an_atom_of_the_slab_Å": 0.69}}, "least_energy_of_a_particle_that_could_give_the_kick": {"about": "By the kinematics of one elastic head-on collision, from the r²SCAN threshold. They hold only for one direct hit from behind the atom, as by an electron that has crossed a thin foil, and aren't thresholds for a plasma's ions.", "an_ion_eV": {"He": 12.7, "Ne": 5.02, "Ar": 4.66, "Kr": 5.56, "Xe": 6.93}, "an_electron_keV": 70.2}, "tests_of_the_method": {"The frozen removal energy in r²SCAN on a Γ-centred 3×3 mesh": {"eV": 4.49, "difference_eV": 0.0, "difference_%": 0.0}}, "structure": {"about": "In Å, with atoms counted from 0.", "cell": [[11.531, 0.0, 0.0], [0.0, 10.872, 0.0], [0.0, 0.0, 26.4]], "symbols": ["Si", "Si", "Si", "Si", "Si", "Si", "Si", "Si", "Si", "Si", "Si", "Si", "H", "H", "H", "H", "H", "H", "H", "H", "H", "H", "H", "H", "Si", "Si", "Si", "Si", "Si", "Si", "Si", "Si", "Si", "Si", "Si", "Si", "Si", "Si", "Si", "Si", "Si", "Si", "Si", "Si", "Si", "Si", "Si", "Si", "H", "H", "Cl", "H", "H", "H", "H", "H", "H", "Cl", "Si", "Si", "Si", "Si", "Si", "Si", "Si", "Si", "Si", "Si", "Si", "Si", "Si", "Si", "Si", "Si", "Si", "Si", "Si", "Si", "Si", "Si", "Si", "Si", "H", "H", "Cl", "H", "H", "H", "H", "H", "H", "Cl", "H", "Cl", "Cl", "H"], "positions": [[9.609, 4.077, 3.214], [9.609, 9.513, 3.214], [1.922, 4.077, 3.214], [1.922, 9.513, 3.214], [5.766, 4.077, 3.214], [5.766, 9.513, 3.214], [7.687, 0.0, 3.214], [7.687, 5.436, 3.214], [0.0, 0.0, 3.214], [0.0, 5.436, 3.214], [3.844, 0.0, 3.214], [3.844, 5.436, 3.214], [9.609, 3.203, 2.0], [9.609, 8.639, 2.0], [1.922, 3.203, 2.0], [1.922, 8.639, 2.0], [5.766, 3.203, 2.0], [5.766, 8.639, 2.0], [7.687, 0.874, 2.0], [7.687, 6.31, 2.0], [0.0, 0.874, 2.0], [0.0, 6.31, 2.0], [3.844, 0.874, 2.0], [3.844, 6.31, 2.0], [0.004, 6.797, 5.127], [3.847, 6.793, 5.128], [7.679, 6.796, 5.122], [9.608, 2.711, 5.115], [1.924, 2.717, 5.125], [5.764, 2.725, 5.141], [1.923, 9.507, 7.047], [5.765, 9.509, 7.083], [9.613, 9.529, 7.007], [0.004, 5.434, 7.045], [3.841, 5.428, 7.043], [7.686, 5.439, 7.039], [3.832, 1.338, 8.965], [7.711, 1.398, 8.926], [-0.023, 1.358, 8.963], [1.904, 8.143, 8.964], [5.751, 8.124, 9.006], [9.618, 8.174, 8.902], [5.644, 3.913, 11.014], [9.956, 5.264, 12.462], [1.902, 4.074, 10.873], [3.836, 10.822, 10.858], [5.46, 8.187, 13.056], [0.218, 11.125, 11.026], [9.62, 9.052, 10.105], [1.931, 8.685, 12.11], [10.794, 4.598, 14.205], [0.861, 12.168, 11.881], [7.824, 0.548, 10.138], [6.919, 4.648, 11.19], [8.885, 4.338, 12.077], [3.762, 11.69, 12.07], [6.026, 6.824, 13.052], [6.565, 9.331, 14.373], [0.004, 12.233, 5.127], [3.847, 12.229, 5.128], [7.679, 12.232, 5.123], [9.608, 8.147, 5.115], [1.924, 8.153, 5.125], [5.764, 8.161, 5.141], [1.923, 14.942, 7.047], [5.765, 14.945, 7.082], [9.614, 14.965, 7.007], [0.004, 10.87, 7.044], [3.841, 10.865, 7.044], [7.686, 10.874, 7.04], [3.832, 6.773, 8.964], [7.711, 6.833, 8.924], [-0.023, 6.794, 8.964], [1.904, 13.579, 8.965], [5.751, 13.562, 9.006], [9.618, 13.61, 8.902], [5.646, 9.345, 11.014], [9.961, 10.697, 12.464], [1.904, 9.509, 10.872], [3.833, 16.259, 10.858], [5.466, 13.62, 13.053], [0.215, 16.562, 11.027], [9.621, 14.488, 10.105], [1.93, 14.121, 12.111], [10.803, 10.012, 14.199], [0.858, 17.605, 11.882], [7.825, 5.979, 10.133], [6.922, 10.077, 11.191], [8.885, 9.779, 12.076], [4.081, 13.584, 13.567], [3.759, 17.129, 12.069], [6.573, 14.761, 14.372], [6.037, 12.259, 13.04], [9.055, 7.073, 12.822], [9.07, 12.507, 12.84], [4.072, 8.158, 13.564]], "held_atoms": [0, 1, 2, 3, 4, 5, 6, 7, 8, 9, 10, 11, 12, 13, 14, 15, 16, 17, 18, 19, 20, 21, 22, 23], "kicked_atoms": [57], "direction_of_the_kick": [0, 0, 1], "moves_of_over_0.2_Å_by_the_end_of_the_trial_at_4.766_eV": {"Si 46": [-0.69, -0.4, 2.72], "H 56": [0.03, 0.29, 2.45], "Cl 57": [-1.54, -0.64, 3.12], "Cl 84": [0.18, 0.05, 0.1], "H 87": [-0.18, -0.43, 0.51], "H 88": [0.14, -0.08, 0.15], "H 92": [-0.04, 0.04, 0.2], "H 95": [-0.24, -1.48, 2.52]}}, "run_times": ["r²SCAN relaxation in VASP (96 atoms): 519 s on 32 vCPUs (Intel Xeon).", "single point in VASP (r²SCAN), 9 runs (92 to 96 atoms): 80 to 415 s each on 32 vCPUs (AMD EPYC, Intel Xeon).", "single points of a free atom or molecule in VASP, in several spin states (r²SCAN), 4 runs (1 to 4 atoms): 31 to 47 s each on 16 vCPUs (AMD EPYC).", "a leg of a r²SCAN trajectory in VASP, 13 runs (96 atoms): 1,812 to 5,388 s each on 32 vCPUs (AMD EPYC, Intel Xeon).", "single points in VASP (r²SCAN, r²SCAN+rVV10, PBEsol, RPBE), 2 runs (95 to 96 atoms): 128 to 336 s each on 32 vCPUs (AMD EPYC).", "single points of a free atom or molecule in VASP, in several spin states (r²SCAN, r²SCAN+rVV10, PBEsol, RPBE) (1 atoms): 41 s on 16 vCPUs (AMD EPYC).", "r²SCAN single point in VASP, with Bader's charges by critic2 (96 atoms): 114 s on 32 vCPUs (AMD EPYC).", "single points in VASP (r²SCAN, HSE06), 2 runs (95 to 96 atoms): 1,159 to 2,630 s each on 32 vCPUs (AMD EPYC).", "single points of a free atom or molecule in VASP, in several spin states (r²SCAN, HSE06) (1 atoms): 42 s on 16 vCPUs (Intel Xeon)."]}